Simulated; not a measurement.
{"material": "perovskite CaTiO₃ with 2 Y for Ca and 2 Al for Ti in 8 formula units, with its cations in a quasi-random order, stress-free", "wanted": "its permittivity, soft modes and gap, as a capacitor's dielectric", "series": ["perovskite ATiO₃ with 2 Y for A and 2 Al for Ti in 8 formula units, with its cations in a quasi-random order, stress-free: A changes", "perovskite CaTiO₃ with 2 M for Ca and 2 Al for Ti in 8 formula units, with its cations in a quasi-random order, stress-free: M changes", "perovskite CaTiO₃ with n times 1 Y for Ca and 1 Al for Ti, with its cations in a quasi-random order, stress-free: the share changes"], "method": "Plane-wave PAW DFT in VASP 6.6.1 (a patched build, r10), at 0 K and without spin, in a neutral periodic cell, Ca₆Y₂Ti₆Al₂O₂₄. It has a cutoff of 600 eV, mostly the GW potentials, a correction for Pulay stress, and 8 k-points, moved a quarter of a step off Γ. Its cations' order is the one in that cell whose pair correlations are nearest to a random alloy's. The learned potential PET-MAD searched for distortions from 34 shaken starts, and PBEsol relaxed its lowest 3 minima and went on from the lowest. As the cell repeats, its added Y and Al atoms form endless rows of sites under 4 Å apart. Each functional relaxed the atoms and the lattice itself, and went on downhill wherever a vibration at Γ was unstable, alone or with a strain, whose stiffness was taken from the learned potential. So only distortions with this cell's period were tried. Force constants are by central differences: along all 117 directions in PBEsol, and along the soft and polar ones (14 in r²SCAN+rVV10 and 20 in the LDA) in the others, with PBEsol's between the rest. Optical permittivities and Born charges are by perturbation theory, which VASP doesn't have for meta-GGAs. So each permittivity that is labelled r²SCAN+rVV10 has that functional's structure and forces, but PBEsol's optical part and Born charges on that structure. For fields of 1 MV/cm, the atoms are relaxed at fixed strain under the field's forces on their zero-field Born charges, with the symmetry that the field leaves. Gaps are on a finer mesh through Γ. A hybrid's is for the r²SCAN+rVV10 structure, as PBEsol's gap there plus the hybrid's change from it on a coarse mesh. The dielectric-dependent hybrid is PBE0 with its share of exact exchange set to 1 over PBEsol's mean optical permittivity there.", "definitions": "Permittivities are relative and at fixed strain, for one domain with classical ions at 0 K, and have no part from moving walls, hopping defects or carriers. a, b and c are the conventional axes of the ideal perovskite structure, as this cell deforms them. Where it shears them, values along a, b and c are along the three perpendicular directions that lie nearest to them. A mean is a third of the trace. A numerical range is for every force constant being 0.1 eV/Å² stiffer or softer, and a permittivity is given as over a value where a direction that carries a dipole is too flat to resolve. The permittivity between two fields is the change in electric displacement over the change in field, each applied to the relaxed cell. An axis's soft mode is the lowest transverse vibration that gives at least a tenth of the ions' permittivity along it, or else the one that gives most. Where several give about a tenth, a slight change in the forces can change which that is. A negative frequency is an imaginary one. A polar distortion is one that allows a polarisation which the ions on their ideal sites wouldn't, and may be only a dopant's off-centring. Shifts are from the nearest ideal sites, less the anions' mean shift. Their polarisation has no part from the electrons, and includes that of the atoms that move around a dopant or vacancy, which isn't ferroelectricity. Space groups hold within 0.012 Å, and coordinations are Hoppe's effective ones. A cell's framework is the bonds of the cations on Ti's sites, up to 1.3 times each one's mean length. The cell counts as its phase while it keeps most of the ideal framework's bonds, gains few others, and keeps roughly its shape, so it may be tilted, distorted, or rebuilt around a dopant.", "known_errors": ["Against measurements, where the first method is judged by marks that were set beforehand. In these checks alone, a cell with any polar distortion counts as having a 1/ε of 0, since none of the measured crystals is ferroelectric.", "1/ε of titanates and KTaO₃ at room temperature, in r²SCAN+rVV10, PBEsol and the LDA: 5 values are off by a mean 46%, 61% and 32%, or with signs −43%, −61% and −12% (mark 20%). That misses. Scored again afterwards, with each polar cell's own permittivity: 5 values are off by a mean 36%, 42% and 32%, or with signs −33%, −41% and −12%.", "1/ε of rutile, titanates and BaZrO₃ under 50 K, in r²SCAN+rVV10, PBEsol and the LDA: 6 values are off by a mean 32%, 49% and 31%, or with signs −27%, −49% and −2.7% (mark 20%). That misses.", "1/ε between undoped oxides or their axes, in r²SCAN+rVV10, PBEsol and the LDA: 20 changes are off by 23%, 24% and 26% of their mean size (mark 50%); the sign is right in 20, 20 and 20 of 20 (mark 80%). That passes. Scored again afterwards, with each polar cell's own permittivity: 20 changes are off by 24%, 26% and 26% of their mean size; the sign is right in 20, 19 and 20 of 20.", "1/ε with doping or alloying, in rutile, perovskites and MgO, where Al in rutile has only a sign, in r²SCAN+rVV10, PBEsol and the LDA: 7 changes are off by 132%, 122% and 136% of their mean size (mark 50%); the sign is right in 8, 5 and 7 of 10 (mark 80%). That misses. Scored again afterwards, with each polar cell's own permittivity: 7 changes are off by 62%, 72% and 63% of their mean size; the sign is right in 8, 6 and 7 of 10.", "Whether a crystal, alloy or strained film is ferroelectric when cold, in r²SCAN+rVV10, PBEsol and the LDA: it's right in 17, 15 and 17 of 19 (mark 80%). That passes.", "SrTiO₃'s permittivity between ±1 MV/cm at room temperature, from a fit that is probably extrapolated, and which of two directions in rutile a field lowers more, in r²SCAN+rVV10, PBEsol and the LDA: 1 value is off by 39%, 54% and 17%, or with signs 39%, 54% and 17% (mark 30%); the sign is right in 1, 1 and 1 of 1 (mark 100%). That misses.", "Undoped oxides' soft modes at room temperature, in r²SCAN+rVV10, PBEsol and the LDA: 11 values are off by a mean 17%, 27% and 15%, or with signs −14%, −27% and −9% (mark 15%). That misses.", "Undoped oxides' lattice constants at room temperature, in r²SCAN+rVV10, PBEsol and the LDA: 12 values are off by a mean 0.2%, 0.3% and 1.2%, or with signs −0.2%, −0.3% and −1.2% (mark 0.5%). That passes.", "Undoped oxides' optical permittivity, which for the first method is PBEsol's on its structure, in r²SCAN+rVV10, PBEsol and the LDA: 7 values are off by a mean 15%, 16% and 15%, or with signs 15%, 16% and 15% (mark 10%). That misses.", "Undoped oxides' gaps, mostly optical ones, in HSE06, the dielectric-dependent hybrid, r²SCAN+rVV10, PBEsol and the LDA: 18 values are off by a mean 8%, 6%, 29%, 42% and 40%, or with signs −2.6%, 3.0%, −29%, −42% and −40% (mark 10%); 11 changes are off by 38%, 20%, 38%, 48% and 43% of their mean size (mark 50%); the sign is right in 10, 11, 10, 9 and 10 of 11 (mark 80%). That passes.", "Undoped CaTiO₃'s permittivity in r²SCAN+rVV10 is about 290 to 590 along its axes, against a measured 170 at room temperature (quoted by Železný and others).", "A ferroelectric cell's permittivity is that of one frozen domain. So a dopant or strain that makes it more polar can lower it here, and yet raise it at room temperature, by bringing the Curie point nearer. No such permittivity has a check against measurements.", "A finer k-mesh moved a soft mode's force constant by up to 0.1 eV/Å² in rutile, anatase and SrTiO₃, which is about 3% of a permittivity of 100, and 30% of one of 1,000. Equivalent axes can differ by as much. Four cases were repeated whole on finer meshes, which moved their gaps by under 1%.", "In the first 63 repeats in Quantum ESPRESSO, with other potentials, PBEsol's 1/ε differed by a median 3%. Soft crystals differed more: KTaO₃'s permittivity was about 330 here and 2,500 there, and BaO's 109 and 75.", "A doped cell is one arrangement, and not an average over them. So the arrangement, and the cell's shape, can decide the sign of a change, and of a trend with the share.", "The learned potential slightly favours polar forms. Of the first 135 cells that were searched again from another seed, two ended lower, by 1 and 4 meV per formula unit. "], "doubts": ["Some of these results are doubtful; see the notes after them."], "static_permittivity_along_a_b_c": {"r²SCAN+rVV10": [65.7, 61.5, 71.2], "PBEsol": [68.8, 65.1, 79.8], "LDA": [65.5, 54.9, 58.8]}, "mean_static_permittivity": {"r²SCAN+rVV10": 66.1, "PBEsol": 71.2, "LDA": 59.7}, "principal_static_permittivities": {"r²SCAN+rVV10": [59.9, 63.6, 74.9], "PBEsol": [62.7, 67.9, 83.0], "LDA": [53.2, 58.8, 67.2]}, "optical_permittivity_along_a_b_c": {"PBEsol on the r²SCAN+rVV10 structure": [5.62, 5.55, 5.57], "PBEsol": [5.59, 5.53, 5.56], "LDA": [5.65, 5.56, 5.57]}, "along c (the most polarisable axis in PBEsol)": {"static_permittivity's_numerical_range": {"r²SCAN+rVV10": [68.6, 74.2], "PBEsol": [76.3, 83.7], "LDA": [57.0, 60.7]}, "permittivity_between_fields_of_±1_MV_per_cm": {"r²SCAN+rVV10": 66.7, "PBEsol": 72.7, "LDA": 56.8}, "polarisation_gained_in_each_field_uC_per_cm2": {"r²SCAN+rVV10": [5.83, 5.8], "PBEsol": [6.39, 6.31], "LDA": [4.95, 4.94]}, "energy_stored_in_each_field_J_per_cm3": {"r²SCAN+rVV10": [2.79, 2.82], "PBEsol": [3.03, 3.01], "LDA": [2.42, 2.43]}}, "soft_mode_along_a_b_c_per_cm": {"r²SCAN+rVV10": [127, 127, 119], "PBEsol": [182, 123, 110], "LDA": [193, 131, 125]}, "its_share_of_the_ions'_permittivity": {"r²SCAN+rVV10": [0.12, 0.2, 0.23], "PBEsol": [0.27, 0.23, 0.35], "LDA": [0.21, 0.14, 0.15]}, "the_cell's_lowest_and_highest_optical_vibration_per_cm": {"PBEsol": [96, 791]}, "gap_eV": {"r²SCAN+rVV10": 2.8, "PBEsol": 2.46, "LDA": 2.42, "HSE06": 4.0, "dielectric-dependent hybrid": 4.08}, "dielectric-dependent_hybrid's_share_of_exact_exchange": 0.179, "space_group": {"r²SCAN+rVV10": "P1, with a polar distortion", "PBEsol": "P1, with a polar distortion", "LDA": "P1, with a polar distortion"}, "a_b_c_A": {"r²SCAN+rVV10": [3.788, 3.787, 3.772], "PBEsol": [3.785, 3.786, 3.767], "LDA": [3.749, 3.751, 3.732]}, "angles_deg": {"r²SCAN+rVV10": [89.8, 90.0, 91.1], "PBEsol": [89.8, 90.0, 91.3], "LDA": [89.9, 90.0, 91.4]}, "volume_per_formula_unit_A3": {"r²SCAN+rVV10": 54.1, "PBEsol": 53.97, "LDA": 52.47}, "mean_polar_shift_of_Ti_along_a_b_c_A": {"r²SCAN+rVV10": [-0.032, 0.014, 0.015], "PBEsol": [-0.035, 0.017, 0.015], "LDA": [-0.024, 0.01, 0.015]}, "polarisation_of_the_ions'_shifts_by_formal_charges_uC_per_cm2": {"r²SCAN+rVV10": 8.7, "PBEsol": 9.4, "LDA": 7.9}, "mean_angle_at_the_anions_that_join_octahedra_deg": {"r²SCAN+rVV10": 153.6, "PBEsol": 152.9, "LDA": 152.5}, "what_explains_them_in_r²SCAN+rVV10": {"by_element": {"Y": {"mean_bond_A": 2.384, "shortest_bond_A": 2.292, "coordination": 7.7, "largest_shift_A": 0.36, "mean_PBEsol_born_charge_along_a_b_c_e": [3.96, 3.84, 3.71]}, "Ca": {"mean_bond_A": 2.454, "shortest_bond_A": 2.302, "coordination": 7.6, "largest_shift_A": 0.26, "mean_PBEsol_born_charge_along_a_b_c_e": [2.47, 2.52, 2.49]}, "Ti": {"mean_bond_A": 1.946, "shortest_bond_A": 1.875, "coordination": 5.9, "largest_shift_A": 0.07, "mean_PBEsol_born_charge_along_a_b_c_e": [6.58, 6.15, 6.26]}, "Al": {"mean_bond_A": 1.92, "shortest_bond_A": 1.902, "coordination": 6.0, "largest_shift_A": 0.04, "mean_PBEsol_born_charge_along_a_b_c_e": [2.96, 3.85, 3.83]}, "O": {"largest_shift_A": 0.56, "mean_PBEsol_born_charge_along_a_b_c_e": [-2.84, -2.81, -2.82]}}, "framework's_bonds": {"ideal": 48, "lost": 0, "new": 0}, "valence_edge": {"over_the_mean_potential_at_the_oxygen_cores_eV": 122.0, "elements'_shares": {"O": 0.93}}, "conduction_edge": {"over_the_mean_potential_at_the_oxygen_cores_eV": 124.8, "elements'_shares": {"Ti": 0.94}}}, "changes": {"from": "perovskite CaTiO₃, stress-free", "1000 over the mean static permittivity": {"r²SCAN+rVV10": 13.1, "PBEsol": 13.8, "LDA": 11.5, "methods_agree_on_the_sign": "yes", "note": "In PBEsol this change is only an estimate, since a direction in the cell that it's compared with is too flat to resolve. With a force constant of 0.02 eV/Å² there, 1000 over that cell's permittivity is 0.2, but it could be from 0 to 0.9."}, "the permittivity between fields of ±1 MV/cm along the most polarisable axis": {"r²SCAN+rVV10": -124.3, "PBEsol": -135.3, "LDA": -92.2, "methods_agree_on_the_sign": "yes"}, "the gap, in eV": {"r²SCAN+rVV10": -0.04, "PBEsol": 0.03, "LDA": 0.0, "HSE06": 0.03, "dielectric-dependent hybrid": 0.22, "methods_agree_on_the_sign": "no"}}, "r²SCAN+rVV10_structure": {"cell_A": [[7.575, -0.075, -0.002], [-0.075, 7.574, 0.01], [-0.002, 0.01, 7.544]], "fractional_positions": {"Y": "0.9672 0.0293 0.9916; 0.4814 0.0386 0.9910", "Ca": "0.0268 0.9943 0.5100; 0.9808 0.5193 0.9945; 0.0153 0.4711 0.5136; 0.5174 0.9812 0.5076; 0.4741 0.5105 0.9926; 0.5185 0.4737 0.5128", "Ti": "0.2474 0.2546 0.2547; 0.2464 0.7540 0.2500; 0.2501 0.7495 0.7493; 0.7492 0.2552 0.2549; 0.7431 0.7471 0.2514; 0.7485 0.7440 0.7468", "Al": "0.2472 0.2505 0.7502; 0.7487 0.2518 0.7492", "O": "0.2224 0.1973 0.9969; 0.9993 0.1946 0.2750; 0.3043 0.9991 0.2829; 0.2689 0.2879 0.5014; 0.9982 0.2099 0.7246; 0.2901 0.0014 0.7167; 0.3152 0.7827 0.9995; 0.0054 0.8003 0.1957; 0.2077 0.4986 0.2079; 0.1957 0.7246 0.4983; 0.0019 0.7932 0.8003; 0.2150 0.4989 0.7863; 0.7893 0.2763 0.9980; 0.5003 0.2899 0.2091; 0.7040 0.9977 0.1988; 0.7125 0.2215 0.5016; 0.4985 0.2807 0.7875; 0.7121 0.0020 0.7976; 0.7181 0.7007 0.0004; 0.5034 0.7017 0.2982; 0.8019 0.4999 0.2892; 0.7872 0.8028 0.4991; 0.5015 0.7143 0.7023; 0.7853 0.4990 0.7125"}}, "notes_on_the_results": {"doubts": ["In r²SCAN+rVV10, PBEsol and the LDA the cell is polar, so its permittivity may be a frozen ferroelectric's, and far from that at room temperature."]}, "run_times": ["a search with the learned potential PET-MAD, 3 runs (20 to 40 atoms): 88 to 264 s each on 16 vCPUs (AMD EPYC, Intel Xeon).", "PBEsol relaxation in VASP, 4 runs (40 atoms): 119 to 474 s each on 32 vCPUs (AMD EPYC, Intel Xeon).", "PBEsol forces on displaced atoms in VASP, 13 runs (40 atoms): 839 to 2,227 s each on 32 vCPUs (AMD EPYC, Intel Xeon).", "r²SCAN+rVV10 relaxation in VASP (40 atoms): 904 s on 32 vCPUs (Intel Xeon).", "PBEsol permittivity and Born charges by perturbation theory in VASP, 2 runs (40 atoms): 1,373 to 2,184 s each on 32 vCPUs (AMD EPYC, Intel Xeon).", "r²SCAN+rVV10 forces on displaced atoms in VASP, 5 runs (40 atoms): 1,077 to 1,320 s each on 32 vCPUs (AMD EPYC, Intel Xeon).", "r²SCAN+rVV10 relaxation under constant forces in VASP, 2 runs (40 atoms): 839 to 1,435 s each on 32 vCPUs (AMD EPYC).", "r²SCAN+rVV10 levels on a fine mesh in VASP (40 atoms): 469 s on 32 vCPUs (AMD EPYC).", "PBEsol relaxation under constant forces in VASP, 2 runs (40 atoms): 315 to 414 s each on 32 vCPUs (AMD EPYC, Intel Xeon).", "PBEsol levels on a fine mesh in VASP, 2 runs (40 atoms): 327 to 645 s each on 32 vCPUs (AMD EPYC).", "LDA relaxation in VASP (40 atoms): 373 s on 32 vCPUs (AMD EPYC).", "LDA forces on displaced atoms in VASP, 6 runs (40 atoms): 157 to 924 s each on 32 vCPUs (AMD EPYC, Intel Xeon).", "LDA permittivity and Born charges by perturbation theory in VASP (40 atoms): 1,143 s on 32 vCPUs (AMD EPYC).", "LDA relaxation under constant forces in VASP, 2 runs (40 atoms): 244 to 378 s each on 32 vCPUs (AMD EPYC).", "LDA levels on a fine mesh in VASP (40 atoms): 593 s on 32 vCPUs (AMD EPYC).", "HSE06 single point in VASP, 3 runs (20 to 40 atoms): 238 to 994 s each on 32 vCPUs (AMD EPYC).", "dielectric-dependent hybrid single point in VASP (40 atoms): 1,074 s on 32 vCPUs (AMD EPYC).", "PBEsol relaxation in VASP, 4 runs (20 atoms): 72 to 145 s each on 16 vCPUs (AMD EPYC, Intel Xeon).", "PBEsol forces on displaced atoms in VASP, 4 runs (20 atoms): 243 to 636 s each on 16 vCPUs (AMD EPYC, Intel Xeon).", "r²SCAN+rVV10 relaxation in VASP, 2 runs (20 atoms): 420 to 630 s each on 16 vCPUs (AMD EPYC).", "PBEsol permittivity and Born charges by perturbation theory in VASP, 2 runs (20 atoms): 324 to 872 s each on 16 vCPUs (AMD EPYC).", "r²SCAN+rVV10 forces on displaced atoms in VASP, 5 runs (20 atoms): 353 to 1,066 s each on 16 vCPUs (AMD EPYC, Intel Xeon).", "LDA relaxation in VASP, 2 runs (20 atoms): 111 to 141 s each on 16 vCPUs (AMD EPYC).", "LDA forces on displaced atoms in VASP, 3 runs (20 atoms): 150 to 623 s each on 16 vCPUs (AMD EPYC, Intel Xeon).", "PBEsol levels on a fine mesh in VASP, 2 runs (20 atoms): 95 to 107 s each on 16 vCPUs (AMD EPYC, Intel Xeon)."]}